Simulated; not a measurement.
{"formula": "C6H11I3N2", "space_group": "P-1", "property": "Bader charges", "method": {"name": "r²SCAN+rVV10, with Bader's analysis of the density", "program": "our DFT code", "known_error": "In our tests on over 100 crystals, our DFT code's and VASP's mean charges of an element differed by 0.01 e in the median, and by about 0.3 e at most, in perchlorates, where our DFT code's match a calculation with all the electrons."}, "notes": ["Sites are numbered by element in the order of the structure's list, and are given only where an element's atoms differ by 0.05 e or more.", "A Bader charge is not an oxidation state: in a salt it's usually smaller, and in an alloy it also counts how the atoms share the space.", "Our own script averages the atoms' charges, and gives any maximum of the density on a bond between two like atoms of a non-metal or metalloid to those atoms.", "The values leave out spin–orbit coupling.", "The remaining notes are on the crystal's structure and ground state.", "With spin–orbit coupling a gap in r²SCAN+rVV10 is usually too narrow, so it needn't be nearer the real one than the gap without."], "caution": "The crystal's structure or ground state is in some doubt; see the notes after the results.", "structure": {"cell": {"a": 7.649, "b": 9.564, "c": 9.685, "alpha": 117.01, "beta": 92.5, "gamma": 107.04}, "sites": [["C", "2i", 0.14, 0.189, 0.1635], ["C", "2i", 0.1742, 0.8412, 0.2093], ["C", "2i", 0.177, 0.6204, 0.2774], ["C", "2i", 0.2125, 0.3735, 0.284], ["C", "2i", 0.2524, 0.5836, 0.0496], ["C", "2i", 0.2604, 0.4527, 0.0681], ["H", "2i", 0.0002, 0.1515, 0.0974], ["H", "2i", 0.0268, 0.8163, 0.1716], ["H", "2i", 0.1367, 0.6734, 0.39], ["H", "2i", 0.1311, 0.1194, 0.2278], ["H", "2i", 0.1255, 0.4021, 0.3719], ["H", "2i", 0.2204, 0.9326, 0.3349], ["H", "2i", 0.2332, 0.1554, 0.0817], ["H", "2i", 0.2583, 0.8894, 0.1421], ["H", "2i", 0.2796, 0.6128, 0.9558], ["H", "2i", 0.2983, 0.3468, 0.9933], ["H", "2i", 0.3558, 0.4137, 0.3458], ["N", "2i", 0.201, 0.6867, 0.1815], ["N", "2i", 0.2114, 0.4775, 0.2101], ["I", "2i", 0.2788, 0.2926, 0.6282], ["I", "2i", 0.302, 0.0243, 0.6904], ["I", "2i", 0.3262, 0.7435, 0.734]], "relaxed_in": "r²SCAN+rVV10", "starting_structure": "a measured one from the Crystallography Open Database"}, "values": {"mean_charges_e": {"C": 0.42, "H": 0.08, "N": -1.34, "I": -0.25}, "charges_of_unlike_sites_e": {"C1": -0.02, "C2": 0.3, "C3": 1.09, "C4": 0.33, "C5": 0.4, "C6": 0.4, "H1": 0.03, "H2": 0.07, "H3": 0.18, "H4": 0.04, "H5": 0.06, "H6": 0.09, "H7": 0.02, "H8": 0.08, "H9": 0.15, "H10": 0.14, "H11": 0.07, "I1": -0.34, "I2": -0.04, "I3": -0.37}, "mean_basin_volumes_Å3": {"C": 9.6, "H": 6.4, "N": 11.2, "I": 48.4}}, "ground_state": {"method": "r²SCAN+rVV10", "program": "our DFT code", "energy_above_hull_meV_per_atom": 172, "magnetic_order": "none"}, "notes_on_the_results": {"notes": ["The remaining notes are on the crystal's structure and ground state.", "In our tests on crystals of molecules, so narrow a gap in r²SCAN+rVV10 was typically 25 to 40% narrower than HSE06's, which may itself be too narrow."]}, "run_times": {"this_property": ["Our DFT code, r²SCAN+rVV10 single point with Bader charges (44 atoms, 72 k-points): 29 s on 16 vCPUs (AMD EPYC)."]}}